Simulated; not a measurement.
{"formula": "NiAsS", "space_group": "P2_13", "property": "surface energy and work function", "of": {"face": "(2 1 0)", "termination": "2 As, with 2 Ni at 0.31 Å beneath it as cut"}, "method": {"name": "r²SCAN on a slab", "program": "dft", "known_error": "In our r²SCAN tests on four faces of Fe and Ni, work functions were 0.25 to 1.0 eV too low, and Fe's mean surface energy matched measurement; other magnets' are untested."}, "notes": ["The slab was started in the crystal's magnetic order, and no other was tried at the face.", "The surface stress is rough: in our test on one face of a metal, it went from 0.8 to 1.9 N/m with the mesh and the thickness.", "The cut breaks 8.3 Ni–S (2.35 Å), 5.6 Ni–As (2.39 Å) and 2.8 As–S (2.30 Å) bonds per nm², for the two new faces together.", "The slab is bare and stoichiometric. A learned potential (PET-OMat) chose its cut and starting positions, from which r²SCAN relaxed it. A reconstruction may have been missed, and no other thickness was tried."], "caution": "The crystal's structure or ground state is in some doubt; see the notes after the results.", "structure": {"cell": {"a": 5.676}, "sites": [["Ni", "4a", 0.2553, 0.2553, 0.2553], ["As", "4a", 0.6311, 0.6311, 0.6311], ["S", "4a", 0.8649, 0.8649, 0.8649]], "relaxed_in": "r²SCAN", "starting_structure": "a measured one from the Crystallography Open Database", "slab": {"atoms": 60, "thickness_A": 12.7, "surface_cell": {"a": 5.68, "b": 12.69, "gamma": 90.0}}}, "values": {"surface_energy_J_per_m2": 0.86, "work_function_eV": 5.01, "tensile_surface_stress_averaged_over_directions_N_per_m": 1.0, "outer_atoms_move_out_from_slab_middle_A": {"As": -0.08}}, "ground_state": {"method": "r²SCAN", "program": "dft", "energy_above_hull_meV_per_atom": 0, "magnetic_order": "ferromagnetic", "kind_of_order_is_decided_in_this_method": false}, "notes_on_the_results": {"notes": ["Relaxing forms new As–S bonds of 2.46 Å in place of severed ones.", "The remaining notes are on the crystal's structure and ground state.", "The magnetic order is undecided, since the lowest states are too close to rank with confidence. DFT often gives a metal weak moments that the real one lacks, so this one's may not be real."]}, "run_times": {"this_property": ["The learned potential PET-OMat, first guess at the structure, which DFT may not use (12 atoms): 7 s on 4 vCPUs (Intel Xeon).", "The learned potential PET-OMat, screening and relaxations of candidate slabs, 3 runs (at most 96 atoms): from 49 s (1 face) to 2.4 min (8 faces) on 16 vCPUs, summing to 4.2 min.", "r²SCAN relaxation in a fixed cell, 4 runs (spin-polarised, cell with vacuum): from 2.7 min (36 atoms, 35 k-points, 5 steps) to 5.8 min (60 atoms, 21 k-points, 6 steps) on 16 vCPUs (AMD EPYC), summing to 15 min.", "r²SCAN single point, 7 runs (spin-polarised): from 93 s (12 atoms, 1,200 k-points) to 5.9 min (36 atoms, 70 k-points, cell with vacuum) on 16 vCPUs (AMD EPYC), summing to 23 min.", "Together these used 11 vCPU-hours.", "These runs were for 4 cuts of its faces together."]}}